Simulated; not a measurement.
{"material": "amorphous Si₅₉Sr₃₄B₇ oxynitride with 14% N", "family": "silicate glasses and oxynitrides", "design": {"base": "Si", "second": "B", "second_percent": 7, "third": "Sr", "third_percent": 34, "fourth": null, "fourth_percent": 0, "nitrogen": 14}, "nominal_atomic_percent": {"B": 2.78, "N": 8.44, "O": 51.86, "Si": 23.42, "Sr": 13.5}, "method": "The learned potential PET-MAD-S 1.6 cooled 6 melts of about 101 atoms (starting temperature 4200 to 4400 K) at 120 K/ps, with its pressure corrected to DFT's, to 45% of their starting temperature, and then to 300 K in a few ps. r²SCAN+rVV10 then relaxed each glass's atoms and volume at 0 K. Springs kept the hot anions from pairing. So fast a quench leaves more disorder than a real glass has, and the composition may really crystallise or unmix. VASP then calculated the cells in r²SCAN+rVV10 at one k-point, without spin. A cell counts as relaxed if no force is over 0.15 eV/Å. A learned potential proposes how the ions follow a strain or a field, and directions in which it slides are pinned. That can leave one cell's modulus a fifth too high. The moduli are Voigt's averages, an upper bound. Neighbours are counted within 1.32 times the cation's usual distance to its three nearest anions, and their means are over the cations. The mean bond length averages each kind of bond's median. The formation energy is from the elements' crystals and molecules, whose runs had their own cutoff and k-meshes, with no correction. The electrons' responses are plain r²SCAN's. The spectrum is of independent electrons on a finer mesh, with the empty bands raised by HSE06's shift. Tauc's line is fitted where α is 30,000 to 200,000 per cm, and no gap is given where it ends well below the cells' lowest transitions. The index is at 633 nm, from ε∞ in a finite field, with that spectrum's dispersion.", "check_against_measurements": {"summary": "Against measurements on dense films and bulk glasses of oxides and oxynitrides, this method's mean error, and its root-mean-square error in a change, were: density 1% low and 5% (45 cases); Young's modulus 18% low and 21% (29 cases); index 1% high and 3% (34 cases); dielectric constant κ 3% low and 37% (76 cases); Tauc gap 13% low and 23% (31 cases, and 1 with no value). Over amorphous materials of all sorts, they were 1% high and 2% for 50 bond lengths, and 1% high and 13% for 53 coordination numbers. No formation energy or thermal conductivity was compared.", "properties": {"density": {"bar": "met", "least_change_taken_as_resolved": "12%"}, "Young's modulus": {"bar": "missed, with an error in a change of 21% (23% among films), against a bar of 11% and 64% for predicting no change", "least_change_taken_as_resolved": "26%"}, "refractive index": {"bar": "missed, with an error in a change of 4.1% among films, against a bar of 3.5% and 19% for predicting no change", "least_change_taken_as_resolved": "7%"}, "dielectric constant κ": {"bar": "missed, with an error in a change of 37% (45% among films), against a bar of 15% and 90% for predicting no change", "least_change_taken_as_resolved": "57%"}, "Tauc gap": {"bar": "missed, with an error in a change of 23%, against a bar of 9% and 39% for predicting no change", "least_change_taken_as_resolved": "26%"}, "mean bond length": {"bar": "missed, with an error in a change of 2.7% among films, against a bar of 2% and 22% for predicting no change", "least_change_taken_as_resolved": "4%"}, "mean coordination number": {"bar": "missed, with an error in a change of 13% (15% among films), against a bar of 10% and 69% for predicting no change", "least_change_taken_as_resolved": "17%"}}}, "density_g_per_cm3": {"mean": 3.304, "standard_error": 0.037, "cells": 6}, "youngs_modulus_gpa": {"mean": 71.517, "standard_error": 3.14, "cells": 5}, "refractive_index": {"mean": 1.666, "standard_error": 0.002, "cells": 4}, "static_dielectric_constant": {"mean": 8.434, "standard_error": 0.105, "cells": 4}, "tauc_gap_ev": {"mean": 5.56, "standard_error": 0.09, "cells": 4}, "mean_coordination": {"mean": 4.905, "standard_error": 0.022, "cells": 6}, "mean_bond_length_angstrom": {"mean": 2.098, "standard_error": 0.005, "cells": 6}, "formation_energy_ev_per_atom": {"mean": -2.822, "standard_error": 0.015, "cells": 6}, "reuss_lower_bound_on_youngs_modulus_gpa": 63.988, "neighbours": {"B": {"N": {"number": 0.824, "median_distance_angstrom": 1.473}, "O": {"number": 2.294, "median_distance_angstrom": 1.397}}, "N": {"B": {"number": 0.275, "median_distance_angstrom": 1.473}, "Si": {"number": 2.118, "median_distance_angstrom": 1.698}, "Sr": {"number": 1.216, "median_distance_angstrom": 2.728}}, "O": {"B": {"number": 0.124, "median_distance_angstrom": 1.397}, "Si": {"number": 1.463, "median_distance_angstrom": 1.639}, "Sr": {"number": 1.581, "median_distance_angstrom": 2.603}}, "Si": {"N": {"number": 0.761, "median_distance_angstrom": 1.698}, "O": {"number": 3.246, "median_distance_angstrom": 1.639}}, "Sr": {"N": {"number": 0.756, "median_distance_angstrom": 2.728}, "O": {"number": 6.073, "median_distance_angstrom": 2.603}}}, "spectrum": {"note": "Near and below the gap it includes the defect states that so fast a quench leaves.", "photon_energy_ev": [4.6, 5.1, 5.6, 6.1, 6.6, 7.1, 7.6, 8.1, 8.6], "epsilon_2": [0.008, 0.015, 0.062, 0.148, 0.275, 0.579, 0.923, 1.265, 1.663]}, "notes_on_the_results": {"remarks": ["Cell 1 gave no elastic constants. They came out unstable, which this method's noise can cause.", "HSE06's highest filled and lowest empty levels at Γ, which may be a defect's, lie 4.83, 4.55, 4.29, 4.55 eV apart in the cells. It puts the six levels on each side of the gap 1.01 eV further apart, on average, than r²SCAN does.", "Tauc's line is fitted to the cells' mean r²SCAN spectrum of independent electrons, raised by that much, where α is 30,000 to 200,000 cm⁻¹. α first reaches 10,000 cm⁻¹ at 5.65 eV and 100,000 cm⁻¹ at 7.10 eV.", "The cells' own indices are 1.662, 1.672, 1.662, 1.669, and those cells' mean density is 3.335 g/cm³."]}, "run_times": ["melt and quench on the learned potential PET-MAD-S 1.6 (with VASP's single points, to correct its pressure), 6 runs (96 to 103 atoms): 2,981 to 6,020 s each on 4 vCPUs (AMD EPYC, Intel Xeon).", "r²SCAN+rVV10 relaxation in VASP, 6 runs (96 to 103 atoms): 315 to 2,071 s each on 16 vCPUs (AMD EPYC, Intel Xeon).", "r²SCAN response to a field in VASP, 4 runs (101 to 103 atoms): 1,260 to 1,523 s each on 16 vCPUs (AMD EPYC).", "r²SCAN+rVV10 force constants in VASP, 4 runs (101 to 103 atoms): 584 to 952 s each on 16 vCPUs (AMD EPYC, Intel Xeon).", "r²SCAN+rVV10 elastic constants in VASP, with no result: 1,015 s on 16 vCPUs (AMD EPYC).", "HSE06 levels in VASP, 4 runs (101 to 103 atoms): 232 to 309 s each on 16 vCPUs (AMD EPYC).", "r²SCAN optical spectrum in VASP, 4 runs (101 to 103 atoms): 386 to 692 s each on 16 vCPUs (AMD EPYC, Intel Xeon).", "r²SCAN+rVV10 elastic constants in VASP, 5 runs (96 to 103 atoms): 659 to 1,280 s each on 16 vCPUs (AMD EPYC, Intel Xeon)."]}